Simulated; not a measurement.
{"formula": "TlPu2I6", "space_group": "P-31m", "property": "magnetic ordering temperature, exchange couplings and magnons", "method": {"name": "r²SCAN+U (U = 1 eV on Pu) fit to collinear orders' energies, with a classical Monte Carlo", "program": "The DFT code and UppASD 6.0.2", "known_error": "Our tests had too few crystals with such spins to give its error."}, "notes": ["These values belong to the calculated collinear order, which may well not be the real one, and another order would have others.", "The couplings are from the energies of collinear orders, with the relaxed crystal held. 12 runs were made, in cells of up to 18 atoms. The k-meshes have 24 to 64 points. The order's distortion, which is averaged out of the structure, is left out of these runs too. It lowers the calculated order, so the model can understate that order's stability and its ordering temperature.", "The Curie–Weiss temperature is much rougher than an ordering temperature, and can have the wrong sign where couplings compete.", "With the same couplings, quantum spins S would have mean-field and Curie–Weiss temperatures (S + 1)/S times as large as these classical ones.", "With a U the couplings and magnons may still be too strong. Classical spins order too low, which can hide that in the temperature.", "The remaining notes are on the crystal's structure and ground state.", "An order of f orbitals can distort a crystal far more here than it really does.", "r²SCAN+U can choose the wrong magnetic order, or give one to a crystal that really has none."], "caution": "Some of these results are doubtful; see the notes after them.", "values": {"curie_temperature_K": null}, "structure": {"cell": {"a": 8.099, "c": 7.595}, "sites": [["Tl", "1a", 0, 0, 0], ["Pu", "2d", "1/3", "2/3", 0.5], ["I", "6k", 0.3618, 0, 0.2571]], "relaxed_in": "r²SCAN+U (U = 1 eV on Pu)", "starting_structure": "a calculated one from the Alexandria database"}, "ground_state": {"method": "r²SCAN+U", "program": "dft", "energy_above_hull_meV_per_atom": 0, "magnetic_order": "ferromagnetic", "kind_of_order_is_decided_in_this_method": false}, "notes_on_the_results": {"notes": ["Because of the f moments of Pu, none of the figures below is given as a value.", "They are fitted to E = −Σ J e·e over pairs of unit vectors, so a positive J favours parallel spins. There are 5 couplings, out to 9.4 Å, which take in those of longer bonds. Of the couplings, 2 are too small to tell from none, and taken as none. The fit misses the energies by 1.0 meV per spin, where those energies span 45 meV per spin. So large a misfit could hide weak couplings that matter, so the results are rough. The spins are Pu 5.5 μB, by the orders' net moments. Spin–orbit coupling is left out, and the functional describes the f moments of Pu badly, so what follows may be far from the truth.", "The chief couplings in meV, each with the first atom's number of such neighbours: Pu–Pu +17.5 (3 at 4.68 Å), −1.9 (6 at 8.10 Å), −2.8 (3 at 9.35 Å).", "All of one atom's couplings add up to: Pu +32.7 meV.", "Cooled in UppASD, the model ends in a spiral or canted state, 0.78 meV per spin below this order. That gain is 4.5% of the cooled state's energy. In that state the Pu–Pu pairs at 4.68 Å that are parallel in this order have a mean cosine of +0.79, and the Pu–Pu pairs at 8.10 Å that are parallel in this order have a mean cosine of +0.45. The gain is under twice what the fit misses its own energies by, so it doesn't show which state is really lower.", "In a classical Monte Carlo (UppASD) the cooled state orders at 9.1 K, against 132 K in mean field. That state isn't the collinear order that was calculated. In one direction its order has next to no stiffness, since its layers or chains are hardly coupled or since couplings cancel, and a lone layer or chain of such spins never quite orders. So the Monte Carlo's figure is only an estimate: the temperature at which the order spreads across the finite sample that was simulated, or across one of its layers. Whether and where the real crystal orders would depend on its anisotropy and on quantum fluctuations, which are left out. The Curie–Weiss temperature is +127 K for these classical spins.", "The remaining notes are on the crystal's structure and ground state.", "The ground state's moments on plutonium are the spins alone, without the orbital moments that spin–orbit coupling brings. The real moments on plutonium, and their order, may be quite different, or they may vanish.", "The magnetic order is undecided, since the lowest states are too close to rank with confidence.", "An order of the f orbitals strains the crystal by up to 1.1% and shifts atoms by up to 0.03 Å, which is averaged out in the structure that is given."]}, "run_times": {"this_property": ["r²SCAN+U single point, with its SCF unconverged (9 atoms, 4×4×4 k-mesh, spin-polarised): 25 min on 4 vCPUs (Intel Xeon).", "r²SCAN+U single point, 11 runs (spin-polarised): from 1.7 min to 54 min (both of those: 18 atoms, 24 k-points) on 16 vCPUs, summing to 2.4 h.", "r²SCAN+U single point (9 atoms, 4×4×4 k-mesh, spin-polarised): 5.4 min on 4 vCPUs (Intel Xeon).", "UppASD, classical Heisenberg Monte Carlo temperature scan with the model's ground state (2 spins and 12 couplings per cell, supercells of some thousands of spins): 70 s on 16 vCPUs (AMD EPYC).", "Together these used 42 vCPU-hours."]}}